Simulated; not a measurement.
{"material": "amorphous Al₃O₃N", "defect": "interstitial Li", "method": "These results are calculated by density functional theory, in the hybrid HSE06 unless a key names another functional. The film is modelled by 6 periodic cells, with no surface, which were chosen from 12 for a low energy and a wide gap. First the learned potential PET-MAD-S 1.6 quenched them from the melt at about 60 K/ps, with springs to keep hot anions from pairing. r²SCAN then aged each by keeping whichever of over 100 local disturbances lowered it, and r²SCAN+rVV10 relaxed it to zero stress. Plain r²SCAN then relaxed its atoms once more. Each site is a random hollow of a cell. The film only relaxes about the defect, and isn't melted or annealed with it, so an impurity that was there during growth may be bonded otherwise. The search can move the defect by a bond or more, and to another place at each charge. Our plane-wave PAW DFT code relaxed each charge at fixed volume and spin, first in r²SCAN (500 eV) from distorted starts and from the neighbouring charges' structures, and then in HSE06 (450 eV) from the best of those, at the k-point (¼, ¼, ¼), with Γ too for the band edges. Spin–orbit coupling and zero-point motion are left out. Charged cells have Kumagai and Oba's correction, and vertical levels that of Gake et al., both in our own code, with the film's dielectric constants from perturbation theory in r²SCAN, at Γ in one to three of its cells.", "known_error": "In our tests, mostly on vacancies, H and main-group guests in oxides and nitrides, a site's thermodynamic level in HSE06 moved by 0.05 eV in VASP at the same structures (root mean square), by 0.2 in a cell four times as large, and by 0.2 with 60% more starts, which moved a mean of six sites by 0.1. Most hardly moved, and a few by 1 eV or more. Those starts moved HSE06's vertical levels by 0.4 eV, and formation energies in both HSE06 and r²SCAN by 0.2, apart from two sites in Si₃N₄. Where we compared them, HSE06's gaps of such cells lay from about 1.5 eV under measured ones (SiO₂ and AlN) to about 1 over (Nb₂O₅), so whether a level near an edge is in a real film's gap isn't settled.", "check_against_measurements": "We found no measured level of an identified defect in an amorphous nitride. In HSE06, eleven vertical levels in amorphous oxides were 0.9 eV from measured absorption, photoemission and detrapping energies (root mean square), which misses our bar of 0.6, though an absorption also has the attraction that these leave out. The error in a change was 1.2 eV, against 2.1 for predicting none. HSE06's thermodynamic levels in two silicate glasses failed against redox potentials in melts: under 80% of pairs were in order, and changes were worse than predicting none. A melt compensates each charge and these cells don't, and the errors follow the defect's charge, by about 1 eV for each unit.", "definitions": "A level is the Fermi level at which two relaxed charges are equal in energy, whatever barrier lies between them. A vertical level keeps the atoms of its first charge, and has no attraction between electron and hole. Each method's edges are its own highest filled and lowest empty levels of the same cell with nothing added. They can be tail states, and they and the film's own traps can lie on the miscoordinated atoms that a fast quench leaves. U is the level at which a charge gains an electron less that at which it loses one. It is given only at sites where every carrier is on or beside the defect, and the spin on the Li changes in both steps with no bond between anions made or broken, so its mean needn't be the difference of the mean levels. A carrier counts as spread if under about half of it lies in a sphere of 15 atoms' volume. So small a cell can't hold a shallow, hydrogen-like state. A state with no unpaired electron is spin-restricted. Each method has its own state of each charge, which is the lowest that it found, except that one with a spread carrier has to be 0.7 eV lower to count, and one with a carrier trapped elsewhere 0.5 eV. Charges that weren't tried can be lower, as the film itself can trap further carriers. A bond is any contact within 0.45 Å of the covalent radii's sum that no third atom bridges at over 80°. Formation energies have the Fermi level at the method's own valence edge, and exchange atoms with bcc Li. They leave out what the glass itself gained, where undoing the defect shows a gain. If the Li held all the change, its formal valence would be the charge. An atom's spin or share is that in its Voronoi cell.", "charges_tried": ["+1", "0"], "site": "1 of 6", "place_angstrom": [4.61, 5.6, 3.65], "the_host_cells_atoms_by_number_of_bonds_in_r2scan": {"Al": {"4": 28, "5": 18, "6": 2}, "N": {"4": 16}, "O": {"3": 42, "4": 6}}, "structure_before_relaxing_made_from_the_r2scan_host": {"lattice_angstrom": [[10.774, 0.157, -0.122], [0.156, 10.521, -0.106], [-0.125, -0.107, 10.393]], "positions_angstrom": {"Al1": [5.99, 8.97, 6.45], "Al2": [10.01, 6.45, 3.83], "Al3": [9.03, 1.43, 5.79], "Al4": [8.91, 4.78, 9.29], "Al5": [5.64, 1.36, 5.29], "Al6": [7.68, 0.82, 0.96], "Al7": [2.91, 2.69, 2.61], "Al8": [1.27, 5.14, 8.08], "Al9": [4.89, 2.21, 9.53], "Al10": [9.44, 9.03, 2.05], "Al11": [3.37, 8.53, 4.75], "Al12": [6.07, 7.65, 3.89], "Al13": [5.68, 3.26, 1.41], "Al14": [7.52, 6.14, 5.97], "Al15": [10.36, 1.23, 1.78], "Al16": [0.39, 3.53, 4.42], "Al17": [7.42, 10.26, 3.69], "Al18": [6.94, 5.5, 3.08], "Al19": [7.24, 8.26, 1.04], "Al20": [1.81, 1.63, 10.02], "Al21": [9.11, 9.63, 8.13], "Al22": [4.69, 8.65, 9.72], "Al23": [5.06, 0.33, 1.96], "Al24": [8.85, 3.89, 2.1], "Al25": [1.78, 0.96, 4.71], "Al26": [5.54, 5.31, 9.24], "Al27": [4.84, 6.03, 6.11], "Al28": [10.25, 7.15, 7.22], "Al29": [6.33, 3.28, 6.9], "Al30": [2.38, 6.76, 10.2], "Al31": [2.74, 8.06, 7.6], "Al32": [7.39, 7.44, 8.73], "Al33": [1.24, 9.18, -0.06], "Al34": [1.91, 7.12, 2.56], "Al35": [1.87, 6.08, 5.5], "Al36": [10.3, 6.59, 0.78], "Al37": [6.49, 0.01, 8.87], "Al38": [3.19, 3.37, 5.77], "Al39": [1.0, 2.23, 6.86], "Al40": [0.38, 3.56, 1.07], "Al41": [0.56, 10.11, 7.22], "Al42": [9.68, 1.63, 9.02], "Al43": [9.36, 4.03, 6.96], "Al44": [2.33, 10.33, 2.22], "Al45": [8.98, 8.81, 5.14], "Al46": [3.57, 0.42, 7.5], "Al47": [3.39, 4.56, 0.68], "Al48": [4.64, 7.42, 1.71], "N49": [1.4, 6.79, 7.15], "N50": [10.15, 3.0, 5.73], "N51": [7.06, 8.84, 4.82], "N52": [2.11, 2.83, 4.29], "N53": [2.14, 3.19, 0.93], "N54": [9.74, 4.83, 0.56], "N55": [3.16, 6.29, 1.48], "N56": [6.66, 8.75, 9.76], "N57": [10.15, 5.36, 7.97], "N58": [4.9, 3.92, 10.24], "N59": [5.91, 1.47, 0.71], "N60": [2.81, 8.33, 9.42], "N61": [6.42, 7.02, 2.15], "N62": [4.21, 7.85, 6.32], "N63": [7.74, 9.84, 1.96], "N64": [6.2, 5.98, 4.72], "O65": [4.31, 3.71, 2.37], "O66": [7.42, 9.76, 7.37], "O67": [1.89, 8.7, 1.81], "O68": [4.75, -0.51, 8.6], "O69": [4.79, 9.22, 1.15], "O70": [10.84, 9.83, 8.81], "O71": [1.8, 3.84, 6.99], "O72": [7.35, 5.7, 9.3], "O73": [8.72, 5.33, 3.31], "O74": [2.31, 5.14, 9.49], "O75": [9.72, 8.23, 3.62], "O76": [10.38, 10.09, 1.11], "O77": [4.94, 2.91, 5.73], "O78": [0.61, 7.18, 10.34], "O79": [9.13, 6.86, 5.64], "O80": [7.71, 4.49, 6.58], "O81": [4.86, 6.79, 9.92], "O82": [5.05, 10.56, 6.09], "O83": [8.79, 0.1, 4.65], "O84": [4.45, 8.07, 3.44], "O85": [2.8, 10.04, 4.12], "O86": [5.85, 0.78, 3.61], "O87": [10.16, 8.96, 6.5], "O88": [1.85, 0.24, 0.53], "O89": [3.33, 1.58, 9.03], "O90": [7.06, 4.02, 2.12], "O91": [2.33, 9.75, 7.17], "O92": [3.51, 1.04, 2.34], "O93": [2.07, 7.37, 4.32], "O94": [0.46, 5.27, 4.8], "O95": [2.72, 1.62, 6.4], "O96": [0.7, 1.71, 8.53], "O97": [9.4, 0.74, 7.43], "O98": [7.26, 1.95, 5.84], "O99": [10.54, 3.45, 2.64], "O100": [5.31, 4.86, 7.5], "O101": [0.86, 0.83, 3.06], "O102": [0.33, 6.33, 2.46], "O103": [8.96, 7.67, 1.02], "O104": [6.68, 7.24, 7.11], "O105": [3.39, 5.18, 5.51], "O106": [10.62, 2.14, 0.23], "O107": [0.5, 0.65, 5.9], "O108": [8.19, 0.52, 9.65], "O109": [8.87, 3.16, 8.53], "O110": [6.04, 1.97, 8.24], "O111": [8.69, 1.96, 1.89], "O112": [9.06, 7.84, 8.43], "Li113": [4.61, 5.6, 3.65]}}, "gap_in_hse06_ev": 4.67, "gap_in_r2scan_ev": 3.72, "levels": [{"charges": "+1/0", "above_valence_edge_in_hse06_ev": 4.93, "below_conduction_edge_in_hse06_ev": -0.26, "above_valence_edge_in_r2scan_ev": 4.13, "notes_on_hse06": ["Here it lies above the conduction edge, so charge 0 is at best metastable."]}], "vertical_levels": [{"from_charge": "0", "to_charge": "+1", "above_valence_edge_in_hse06_ev": 2.91, "below_conduction_edge_in_hse06_ev": 1.76}], "states_in_hse06": [{"charge": "+1", "unpaired_electrons": 0, "lowest_of_the_charges_tried_at_fermi_levels": "throughout the gap", "formation_energy_in_r2scan_ev": -3.56, "correction_included_in_hse06_ev": 0.26, "bonds_of_the_added_Li": "O at 1.84, O at 2.00, N at 2.07, O at 2.08 Å", "unpaired_electrons_tried_in_either_method": [0], "starts": {"HSE06": 1, "r²SCAN": 8}, "largest_force_ev_per_angstrom": 0.013, "relaxed_positions_of_atoms_that_moved_over_0.15_angstrom": {"Al27": [4.9, 6.12, 6.26], "Al47": [3.31, 4.6, 0.54], "O65": [4.45, 3.58, 2.63], "Li113": [4.8, 4.44, 4.22]}}, {"charge": "0", "unpaired_electrons": 1, "carriers": "on or beside the defect", "formation_energy_in_r2scan_ev": 0.56, "bonds_of_the_added_Li": "O at 1.91, O at 2.07, N at 2.12, O at 2.15, Al at 2.58 Å", "atoms_with_most_spin": [{"atom": "Al18", "spin": 0.29, "from_the_added_atom_angstrom": 2.6, "bonds": "O at 1.82, O at 1.86, N at 1.88, N at 2.05, Li at 2.58 Å"}, {"atom": "Li113", "spin": 0.15}, {"atom": "O90", "spin": 0.12, "from_the_added_atom_angstrom": 3.5, "bonds": "Al at 1.75, Al at 1.75, Al at 1.86 Å"}], "other_minima": [{"uncorrected_energy_over_this_in_hse06_ev": -0.46, "unpaired_electrons": 1, "carriers": "some trapped elsewhere in the film"}], "unpaired_electrons_tried_in_either_method": [1], "starts": {"HSE06": 2, "r²SCAN": 15}, "largest_force_ev_per_angstrom": 0.034, "relaxed_positions_of_atoms_that_moved_over_0.15_angstrom": {"Al18": [6.94, 5.4, 2.95], "O90": [7.25, 4.22, 1.54], "Li113": [4.9, 4.36, 4.14]}}]}